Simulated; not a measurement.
{"formula": "Y4RuCd", "space_group": "F-43m", "property": "Raman spectrum", "method": {"name": "harmonic modes at Γ, from force constants by perturbation theory in r²SCAN", "program": "The DFT code, with our own scripts for the modes and their symmetries", "known_error": "In our tests on 8 metals, half of 23 measured Raman lines were met within 2.1%, but three were 13 to 15% off."}, "notes": ["The lines' areas aren't calculated.", "The k-points can move a metal's low modes far: in our tests a denser mesh raised one by half in one metal, and made a large imaginary one real in another."], "caution": "Some of these results are doubtful; see the notes after them.", "values": {"lines_allowed_by_symmetry": 21, "strongest_line_cm-1": null, "strongest_line_percent_of_area": null, "strongest_line_efficiency_1e-9_per_cm_per_sr": null, "total_efficiency_1e-9_per_cm_per_sr": null, "lines": [{"frequency_cm-1": 30, "symmetry": "E", "kinetic_energy_and_motion": "Y 68%, Ru 30%"}, {"frequency_cm-1": 61, "symmetry": "T2", "kinetic_energy_and_motion": "Y 56%, Ru 36%"}, {"frequency_cm-1": 80, "symmetry": "T2", "kinetic_energy_and_motion": "Cd 68%, Ru 16%, Y 16%"}, {"frequency_cm-1": 81, "symmetry": "E", "kinetic_energy_and_motion": "Y 47%, Cd 46%"}, {"frequency_cm-1": 96, "symmetry": "T2", "kinetic_energy_and_motion": "Y 39%, Cd 39%, Ru 22%"}, {"frequency_cm-1": 101, "symmetry": "E", "kinetic_energy_and_motion": "Cd 52%, Y 35%"}, {"frequency_cm-1": 102, "symmetry": "T2", "kinetic_energy_and_motion": "Y 95%"}, {"frequency_cm-1": 107, "symmetry": "T2", "kinetic_energy_and_motion": "Cd 55%, Ru 26%, Y 19%"}, {"frequency_cm-1": 112, "symmetry": "A1", "kinetic_energy_and_motion": "Y 55%, Ru 41%"}, {"frequency_cm-1": 112, "symmetry": "E", "kinetic_energy_and_motion": "Y 51%, Ru 49%"}, {"frequency_cm-1": 124, "symmetry": "T2", "kinetic_energy_and_motion": "Y 95%"}, {"frequency_cm-1": 125, "symmetry": "A1", "kinetic_energy_and_motion": "Cd 90%"}, {"frequency_cm-1": 127, "symmetry": "T2", "kinetic_energy_and_motion": "Y 95%"}, {"frequency_cm-1": 133, "symmetry": "T2", "kinetic_energy_and_motion": "Y 76%, Ru 22%"}, {"frequency_cm-1": 134, "symmetry": "A1", "kinetic_energy_and_motion": "Y 91%"}, {"frequency_cm-1": 146, "symmetry": "A1", "kinetic_energy_and_motion": "Y 93%"}, {"frequency_cm-1": 147, "symmetry": "T2", "kinetic_energy_and_motion": "Y 77%, Ru 22%"}, {"frequency_cm-1": 154, "symmetry": "E", "kinetic_energy_and_motion": "Y 99%"}, {"frequency_cm-1": 156, "symmetry": "A1", "kinetic_energy_and_motion": "Y 54%, Ru 45%"}, {"frequency_cm-1": 166, "symmetry": "T2", "kinetic_energy_and_motion": "Y 74%, Ru 26%"}, {"frequency_cm-1": 181, "symmetry": "T2", "kinetic_energy_and_motion": "Y 95%"}], "optical_modes_by_where_symmetry_allows_them": {"Raman": "5A1 + 5E", "Raman and infrared": "11T2", "neither Raman nor infrared": "7T1"}}, "structure": {"cell": {"a": 13.62}, "sites": [["Y", "16e", 0.0966, 0.0966, 0.0966], ["Y", "24f", 0.3109, 0, 0], ["Y", "24g", 0.5602, 0.25, 0.25], ["Ru", "16e", 0.8891, 0.8891, 0.8891], ["Cd", "16e", 0.3293, 0.3293, 0.3293]], "relaxed_in": "r²SCAN", "starting_structure": "a calculated one from the Materials Project"}, "ground_state": {"method": "r²SCAN", "program": "dft", "energy_above_hull_meV_per_atom": 1, "magnetic_order": "none"}, "notes_on_the_results": {"notes": ["In r²SCAN the crystal has no gap, so any laser would be in resonance.", "A separate calculation of its harmonic spectrum, by frozen waves, found no imaginary mode at its own wavevectors."]}, "run_times": {"this_property": ["r²SCAN DFPT Γ-point phonons with their ground state (24 atoms, 5×5×5 k-mesh): 72 min on 16 vCPUs (Intel Xeon)."]}}